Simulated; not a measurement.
{"step": "MoI2* + H* → MoI* + HI*", "face": "β-Mo₂N(001)", "about": "Part of a network of reactions for the thermal atomic layer deposition of Mo2N on itself. The slab was cut from the crystal at rev-vdW-DF2's lattice (a = 4.244, c = 7.987 Å), and is 10.3 Å thick, with its lowest 67% of atoms held and Mo and N outermost. In rev-vdW-DF2 it had the lowest surface energy of 12 endings with the film's own formula, of 8 low-index faces that aren't polar, each in its smallest cell. In rev-vdW-DF2's tests of this slab with Cl, CO and an adatom, a finer k-mesh than the energies' moved an energy of adsorption by up to 0.03 eV (1.3%), a wider cell (where the site was the same) by 0.01 eV (0.4%), and more held layers by 0.01 eV (0.6%), where the percentages are of those energies' mean size. In rev-vdW-DF2 3.5% of the bulk crystal's phonon modes are imaginary, down to 125i cm⁻¹, so it may distort, though this slab didn't. By that functional's static energies this ending would take up more N wherever the film is stable, so a lone fragment here binds to a face that would probably be partly covered. Vibrations are taken on a rigid slab, so by the reduced mass the stretch of a bond to one of its N, other than H's, can be a quarter or more too low. The film is taken to be this form of the crystal, though it may grow in another, or be amorphous.", "method": "Plane-wave PAW DFT in our DFT code. rev-vdW-DF2 made the structures and vibrations, from starts that learned potentials proposed, and r²SCAN+rVV10, optB88-vdW and RPBE are single points on those structures. optB88-vdW is close kin to rev-vdW-DF2, so their agreement shows little, and RPBE has no dispersion, so it binds large fragments too weakly. A star marks what is adsorbed. Each fragment is alone in its cell on a clean face, where a film that grows is crowded and rough. Energies are electronic, with no zero-point energy unless they say so. The slab is Mo72N36, with its lowest 72 atoms held, in a cell of 1.08 nm² by 25 Å, with a dipole correction. Its k-mesh is 2×2 shifted for structures and 3×3 shifted for energies, which are extrapolated from a Gaussian smearing of 0.2 eV. Each energy had a search for lower electronic states. rev-vdW-DF2's also tested for a magnet, and the other methods have spin only where it found one. Wavenumbers are with the slab held still, so by the reduced mass the stretch of a bond to one of its atoms is too low, by up to about half where that atom is much the lighter. Reactants and products are each at their lowest found, and apart, from runs that aren't among those timed here. Atoms count as bonded within 1.22 times the sum of their covalent radii plus 0.1 Å, and hollows of different stacking aren't told apart.", "search": "The learned potential PET-MAD began 36 scans and 80 guesses with the bonds half made, and refined the lowest. DFT tried 1 of the lowest paths, and a lower one may exist. Moves between sites and conformers are taken to be faster than the step. One calculator jumped between all these structures, which is the likely cause of any warning on its trajectory's energy.", "known_errors": ["Against 15 barriers of small molecules on Ru, Rh, Ir and NiAl, derived from measurements (three are those of functionals that match molecular beams, one of them RPBE), the mean absolute error was 0.41 eV (46% of the mean size) in rev-vdW-DF2, 0.50 (55%) in r²SCAN+rVV10, 0.35 (39%) in optB88-vdW and 0.16 (18%) in RPBE. On average rev-vdW-DF2 put the 7 from the gas 0.56 eV (77%) too low, the 5 splittings on the surface 0.29 eV (31%) too low and the 3 recombinations 0.28 eV (22%) too high. In rev-vdW-DF2, 29 differences between them of over 0.2 eV (0.87 on average) were 58% off, and 86% had the right sign. So rev-vdW-DF2 missed our pass mark (0.2 eV and 25%, with differences under 50% off and 85% right in sign). RPBE met it. Trends between faces are barely tested. No measured case had a halogen, a precursor or a large ligand, or was on Mo or a silicide.", "In all 26 whole reactions that were checked against tabulated enthalpies (of metal halides, carbonyls and RuO₄), all four methods put the way from the gaseous precursor to the film too far uphill, by a mean 1.6 to 1.9 eV a molecule (47% to 57% of the mean size). Their spread doesn't show this error, and how it's shared among the steps is unknown.", "A random 162 steps were searched again on PET-MAD alone, about three times as hard and from another seed. In rev-vdW-DF2 its top was over 0.1 eV lower (about 14% of a typical barrier) in 24, and that much higher in 11. Only 10 of the lower ones were converged saddles that lead to the products, and those were at most 0.5 eV lower.", "As a test of the program alone, VASP made r²SCAN+rVV10 single points on the same structures for 1099 steps of smaller fragments without spin. Its barriers differed from our DFT code's by a mean 0.004 eV (0.6% of their mean size), and by at most 0.03."], "outcome": "On the lowest proposed path DFT couldn't converge this step's saddle, so the barrier is only an estimate, which may be too high or too low. The top is no stationary point: DFT relaxed it with its reacting coordinates held where PET-MAD's path was highest, and with springs on any other bond within the adsorbate that was about to part. ", "reaction_energy_eV": {"rev-vdW-DF2": 2.21, "r²SCAN+rVV10": 2.45, "optB88-vdW": 2.2, "RPBE": 2.23, "range": "0.25 eV, 11% of their mean size (0.25 eV without RPBE)", "signs": "agree"}, "in_rev-vdW-DF2": {"apart": {"MoI2*": "Mo to 3 Mo and 1 N; I to 2 Mo; I to 1 Mo", "H*": "H to 4 Mo", "MoI*": "Mo to 3 Mo and 1 N; I to 2 Mo", "HI*": "I to 2 Mo"}, "at_the_top": {"bonds_to_the_slab_Å": {"Mo1–Mo(s)": [2.38, 2.53, 2.65, 2.68, 3.19], "I2–Mo(s)": [2.89], "I3–Mo(s)": [2.93, 3.13, 3.34, 3.38]}, "own_bonds_Å": {"Mo1–I2": 2.78, "I3–H4": 1.71}, "bader_charge_e": -0.69, "bader_charges_e": {"Mo1": 0.15, "I2": -0.44, "I3": -0.18, "H4": -0.22}, "work_function_eV": {"clean": 4.15, "with_it": 4.18}, "d_band_centre_of_the_bonded_atoms_when_clean_eV": -0.31, "largest_move_of_a_slab_atom_Å": 0.24, "wavenumbers_cm-1": "766i 715i 12 34 42 50 73 97 101 170 194 1426"}}, "notes": ["In r²SCAN+rVV10 the top lies below the reactants or the products, so the barrier is only the rise to the higher of those."], "doubts": ["Some of these results are doubtful; see the notes after them."], "notes_on_the_results": {"doubts": ["MoI2* had the program's warning on its electronic state: density in vacuum.", "The top had the program's warning on its electronic state: density in vacuum."]}, "run_times": ["a search for a fragment's poses with the learned potential PET-MAD (111 atoms): 967 s on 16 vCPUs (Intel Xeon).", "a search for a step's saddles with the learned potential PET-MAD (112 atoms): 2,692 s on 16 vCPUs (Intel Xeon).", "rev-vdW-DF2 search for a saddle and its ends in our DFT code, with the learned potential PET-MAD choosing the steps (112 atoms): 840 s on 16 vCPUs (AMD EPYC).", "rev-vdW-DF2 relaxation of a slab in our DFT code (108 atoms): 56 s on 16 vCPUs (AMD EPYC).", "rev-vdW-DF2 single point on a slab in our DFT code, with a search for lower electronic states, 3 runs (108 to 112 atoms): 35 to 1,553 s each on 16 vCPUs (AMD EPYC, Intel Xeon).", "r²SCAN+rVV10 single point on a slab in our DFT code, with a search for lower electronic states, 2 runs (108 to 112 atoms): 284 to 332 s each on 16 vCPUs (AMD EPYC, Intel Xeon).", "optB88-vdW single point on a slab in our DFT code, with a search for lower electronic states, 2 runs (108 to 112 atoms): 77 to 247 s each on 16 vCPUs (AMD EPYC, Intel Xeon).", "RPBE single point on a slab in our DFT code, with a search for lower electronic states, 2 runs (108 to 112 atoms): 180 to 224 s each on 16 vCPUs (Intel Xeon).", "rev-vdW-DF2 force constants of an adsorbate by finite differences in our DFT code (112 atoms): 599 s on 16 vCPUs (Intel Xeon)."]}